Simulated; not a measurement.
{"property": "core-level binding energies and their shifts (XPS)", "surface": "TiN(111), with a full layer of O in the places of the next N, and H on one O in three", "species": "What this step leaves on the surface.", "step": "First ligand exchange, on TiN(111), with a full layer of O in the places of the next N, and H on one O in three: Hf(NMe₂)₄ binds at O–H and loses NMe₂ as HNMe₂", "equation": "O–H* + Hf(NMe₂)₄ → O–Hf(NMe₂)₃* + HNMe₂", "notation": "A star marks what is bound to the surface. NMe₂ is dimethylamido.", "molecules": ["Hf(NMe₂)₄, tetrakis(dimethylamido)hafnium (TDMAH)", "HNMe₂, dimethylamine"], "structure_from": "r²SCAN+rVV10 in our DFT code relaxed it, after a search with a learned potential. In that functional the step's energy is -1.83 eV, where a negative one is downhill. That doesn't show that the step occurs, and the product may have lower forms.", "series": ["Core levels after a step on several surfaces: Hf(NMe₂)₄ binds at X–H and loses NMe₂ as HNMe₂, changing the surface", "Core levels after a step on TiN(111), with a full layer of O in the places of the next N, and H on one O in three: M(NMe₂)₄ binds at O–H and loses NMe₂ as HNMe₂, changing the central atom M", "Core levels after a step on TiN(111), with a full layer of O in the places of the next N, and H on one O in three: HfL₄ binds at O–H and loses L as HL, changing the ligand L"], "slab": "The slab was cut from the bulk crystal, with 7 atomic layers, of which 4 are Ti. The lowest 3 are held at the bulk's places. A held layer of O covers its back. Here its cell has 48 Ti, 39 N, 24 O, 21 H, Hf and 6 C in all, on 0.93 nm², which makes 1.08 of the added species per nm². The full, ordered layer is an idealised ending.", "definition": "A binding energy is the energy that takes one electron out of that atom's core shell, with the other electrons relaxed and the nuclei held, as in the main line of an X-ray photoelectron spectrum (XPS). It counts from the Fermi level. For a shift from a gas, the clean face's work function is added. A shift is this line less the other, so that a positive one is a higher binding energy. Its initial-state part is the change in the depth of the shell's Kohn–Sham level without a hole, and its final-state part is the rest, which is negative where the hole is better screened. Satellites, multiplets and vibrations are left out.", "method": "Plane-wave PAW DFT in VASP 6.6.1, in r²SCAN, RPBE and PBEsol, all on that one structure, with a cutoff of 450 eV, real-space projectors, Gaussian smearing of 0.15 eV, a shifted 3×3 mesh, and the Coulomb kernel cut off across the vacuum. The PAW files are Ti_sv, N_GW, O, H, Hf_sv_GW and C. Each energy is the difference of two self-consistent total energies, with and without the hole (ΔSCF). The hole is spherical and has no spin, and the rest of the core is frozen. The runs have no spin. The electron goes to the Fermi level. Our own classical correction, for a charge and its mirror image with the calculated dipole, takes out the repulsion of the hole's periodic images. Charges are Bader's, from critic2, and count the hole's own. They're only a rough guide to a shift, since a hole makes its atom's basin swell, and the border between two atoms of one element moves easily. So a species' gain of Bader electrons overstates what the hole draws from the slab, most of all where its atom is bonded to the surface. A bond here is a distance within about 0.4 Å of the sum of two covalent radii.", "scale": "The calculation gives only differences, so each functional is made to match one measured line of each element, which no shift depends on: Hf 4f7/2 at 14.2 eV from the Fermi level in hafnium (as given by the X-Ray Data Booklet); N 1s at 405.52 eV in NH3 gas (as given by Jana and Herbert, 2023); C 1s at 290.84 eV in CH4 gas (as given by Wang and Chong, 2025); O 1s at 539.9 eV in H2O gas (as given by Ozaki et al., 2016); Ti 2p3/2 at 453.8 eV from the Fermi level in titanium (as given by the X-Ray Data Booklet).", "known_errors": "Our lab check was on faces of metals, clean and with atoms or small molecules. r²SCAN missed 19 measured shifts of the substrate's own top atoms by 0.07 eV on average, or 20% of their mean size (RPBE by 0.06 eV and PBEsol by 0.06 eV), and by 0.1 at most, and had the right sign in 15 of the 15 of 0.2 eV or more. It missed 34 binding energies by 0.20 eV on average, or 0.05% (RPBE by 0.26 eV and PBEsol by 0.27 eV), and by 0.7 at most. In a change of those from one species or surface to another it missed by 0.29 eV, or 23% of the changes' mean size. That met our own marks. It had no case like this one, with such a species on this sort of substrate, so these values' errors may be larger. A transition metal's own line in a compound is less sure: r²SCAN missed 6 measured shifts of Ti, Cr, Fe and Co between gases by 0.45 eV on average, or 18% (HSE06 by 0.30 eV). The scale of Hf and Ti is set in a metallic crystal, and carries over to other materials less well. On such scales r²SCAN's binding energies of gases were off from measurements by -0.1 to +0.1 eV for Sn, -1.2 to -0.3 eV for Ti, -1.1 to -0.3 eV for Cr, +0.3 to +0.4 eV for Fe and +0.2 to +0.9 eV for Co (at most 0.3%), and no other element was tested. A distance between such a line and another element's has that error too, and shifts between like compounds should be surer. On the molecules by which we chose the PAW files, r²SCAN's shifts differed on average from those of all-electron PySCF, whose whole core relaxes, by 0.04 eV for Hf (2%; 3 molecules; 0.25 eV in the final-state part alone), 0.04 eV for N (1%; 8 molecules; 0.02 eV in the final-state part alone), 0.05 eV for C (1%; 10 molecules; 0.03 eV in the final-state part alone), 0.03 eV for O (2%; 8 molecules; 0.05 eV in the final-state part alone) and 0.09 eV for Ti (3%; 3 molecules; 0.10 eV in the final-state part alone). In tests on Al, Cu or Ru, a line moved by 0.02 eV on average and 0.07 at most with the holes twice as far apart, at the same coverage (6 holes, in PBEsol); by 0.01 eV on average and 0.02 at most with a finer k-mesh (6 holes, in PBEsol); by 0.04 eV on average and 0.14 at most with a cutoff of 600 eV and exact projectors (6 holes, in r²SCAN). At the top of a tall species the holes' distance moved one by 0.11 eV. No thicker slab of a metal was tested. No shift of a surface species from a free molecule was checked against measurements, and such a one also has the error of the face's vacuum level. The lines are for this coverage, and include the field of the species in the other cells. In three PBEsol tests outside metals, a quarter of the coverage moved a line by 0.14 to 0.37 eV, or 14 to 27% of the species' change to the vacuum level. A line also depends on its structure: bonds 0.02 Å shorter moved one molecule's Hf 4f by 0.22 eV.", "doubts_on_the_structure": ["Each line's atom is described by its bonds in the structure that was used."], "substrate": {"about": "Its own lines are of a hole in a supercell of 128 atoms of the bulk crystal, at the slab's calculated lattice. The scales' crystals have lattices of their own, so even a pure metal's line can differ a little from the one that sets its scale.", "binding_energy_eV": {"Ti 2p3/2": {"r²SCAN": 454.73, "RPBE": 454.75, "PBEsol": 454.76}, "N 1s": {"r²SCAN": 397.22, "RPBE": 397.22, "PBEsol": 397.43}}, "clean_face's_work_function_eV": {"r²SCAN": 3.48, "RPBE": 3.35, "PBEsol": 3.56}, "work_function_with_the_species_in_r²SCAN_eV": 3.35}, "lines": [{"line": "Hf 4f7/2", "atom": "Hf1", "which_is": "Hf in C6H18HfN3, bonded to 3 N, and to O of the surface", "atoms_like_it_with_itself": 1, "bond_lengths_ang": {"N": [2.02, 2.02, 2.02], "surface O": [2.08]}, "height_over_the_clean_face's_outermost_heavy_atom_ang": 2.1, "doubt": "With a hole in every cell the work function is under 2 eV, so the species probably draws too many electrons. In one such test, putting the holes twice as far apart cut those by 30%, and the line by 0.11 eV.", "binding_energy_eV": {"r²SCAN": 16.07, "RPBE": 15.91, "PBEsol": 15.73}, "shifts": [{"from": "free Hf(NMe2)4's Hf bonded to 4 N", "eV": {"r²SCAN": -0.65, "RPBE": -0.75, "PBEsol": -0.63}, "initial-state_part_in_r²SCAN_eV": 0.72, "final-state_part_in_r²SCAN_eV": -1.37}], "in_r²SCAN": {"bader_charge_without_and_with_the_hole_e": [2.36, 2.29], "species'_gain_of_bader_electrons_with_the_hole": 0.67, "correction_for_the_hole's_images_already_included_eV": -0.08}}, {"line": "N 1s", "atom": "N2", "which_is": "N in C6H18HfN3, bonded to 2 C and Hf", "atoms_like_it_with_itself": 3, "bond_lengths_ang": {"C": [1.45, 1.45], "Hf": [2.02]}, "height_over_the_clean_face's_outermost_heavy_atom_ang": 2.9, "doubt": "With a hole in every cell the work function is under 2 eV, so the species probably draws too many electrons. In one such test, putting the holes twice as far apart cut those by 30%, and the line by 0.11 eV.", "binding_energy_eV": {"r²SCAN": 398.71, "RPBE": 398.76, "PBEsol": 398.8}, "shifts": [{"from": "the substrate's own line", "eV": {"r²SCAN": 1.49, "RPBE": 1.54, "PBEsol": 1.37}, "initial-state_part_in_r²SCAN_eV": -0.51, "final-state_part_in_r²SCAN_eV": 2.0}, {"from": "free Hf(NMe2)4's N bonded to 2 C and Hf", "eV": {"r²SCAN": -0.77, "RPBE": -0.79, "PBEsol": -0.77}, "initial-state_part_in_r²SCAN_eV": 0.37, "final-state_part_in_r²SCAN_eV": -1.14}], "in_r²SCAN": {"bader_charge_without_and_with_the_hole_e": [-1.28, -1.19], "species'_gain_of_bader_electrons_with_the_hole": 0.34, "correction_for_the_hole's_images_already_included_eV": -0.23}}, {"line": "C 1s", "atom": "C3", "which_is": "C in C6H18HfN3, bonded to 3 H and N", "atoms_like_it_with_itself": 6, "bond_lengths_ang": {"H": [1.1, 1.1, 1.1], "N": [1.45]}, "height_over_the_clean_face's_outermost_heavy_atom_ang": 2.7, "doubt": "With a hole in every cell the work function is under 2 eV, so the species probably draws too many electrons. In one such test, putting the holes twice as far apart cut those by 30%, and the line by 0.11 eV.", "binding_energy_eV": {"r²SCAN": 286.32, "RPBE": 286.26, "PBEsol": 286.19}, "shifts": [{"from": "free Hf(NMe2)4's C bonded to 3 H and N (the mean of 8 such atoms, at 290.92 eV in r²SCAN, which lie from 290.85 to 290.98)", "eV": {"r²SCAN": -1.12, "RPBE": -1.23, "PBEsol": -1.14}, "initial-state_part_in_r²SCAN_eV": 0.14, "final-state_part_in_r²SCAN_eV": -1.26}], "in_r²SCAN": {"bader_charge_without_and_with_the_hole_e": [0.35, -0.79], "species'_gain_of_bader_electrons_with_the_hole": 0.37, "range_of_the_like_atoms'_initial-state_shifts_from_this_one_eV": [-0.01, 0.06], "correction_for_the_hole's_images_already_included_eV": -0.14}}, {"line": "O 1s", "atom": "O4", "which_is": "surface O bonded to 3 Ti, and to Hf of the species", "atoms_like_it_with_itself": 1, "bond_lengths_ang": {"Ti": [2.11, 2.11, 2.11], "species Hf": [2.08]}, "height_over_the_clean_face's_outermost_heavy_atom_ang": 0.0, "binding_energy_eV": {"r²SCAN": 531.04, "RPBE": 530.89, "PBEsol": 531.07}, "in_r²SCAN": {"bader_charge_without_and_with_the_hole_e": [-1.36, -0.85], "correction_for_the_hole's_images_already_included_eV": -0.02}}], "agreement_of_the_functionals": {"shifts_whose_sign_they_agree_on": 4, "shifts_whose_sign_they_disagree_on": 0, "their_mean_span": "0.11 eV, or 11% of the shifts' mean size"}, "clean_face's_top_atoms'_binding_energies_in_r²SCAN_eV": ["O bonded to H and 3 Ti, 0.0 Å deep: 532.67", "N bonded to 6 Ti, 2.3 Å deep: 397.35", "O bonded to 3 Ti, 0.1 Å deep: 530.14"], "structure": {"about": "In Å, with z along the outward normal. The atoms with lines are numbered, and the rest of the species and the slab's nearest atoms follow.", "cell_ang": [[10.347, 0.0, 0.0], [-5.174, 8.961, 0.0], [0.0, 0.0, 24.0]], "atoms": ["Hf1 0.00 0.00 0.00", "N2 -0.01 1.87 0.75", "C3 -2.94 -0.38 0.58", "O4 0.00 0.00 -2.08", "N -1.62 -0.95 0.75", "C -1.68 -2.24 1.40", "H -3.60 -1.10 0.06", "H -3.40 -0.14 1.55", "H -2.91 0.53 -0.03", "H -0.69 -2.66 1.55", "H -2.27 -2.95 0.79", "H -2.18 -2.17 2.38", "C -1.09 2.57 1.42", "C 1.14 2.74 0.58", "H -1.94 1.91 1.59", "H -1.43 3.43 0.82", "H -0.77 2.97 2.39", "H 1.91 2.26 -0.04", "H 0.84 3.67 0.06", "H 1.58 3.02 1.54", "C 2.77 -0.34 1.42", "N 1.63 -0.93 0.75", "C 1.81 -2.36 0.58", "H 2.62 0.73 1.59", "H 2.94 -0.81 2.40", "H 3.69 -0.47 0.83", "H 1.82 -2.88 1.54", "H 1.01 -2.78 -0.04", "H 2.76 -2.56 0.07", "Ti -1.76 0.00 -3.23", "Ti 0.88 -1.53 -3.23", "Ti 0.88 1.52 -3.23", "H 5.16 -0.01 -1.14", "H 7.76 -4.47 -1.14", "H 2.60 -4.49 -1.14", "O -2.58 1.49 -2.20", "O 0.00 -2.98 -2.20", "O 2.58 1.48 -2.20", "O 7.76 -1.50 -2.23", "O 5.17 -5.98 -2.23", "O 2.59 -1.49 -2.23", "O 5.17 0.00 -2.10", "O 7.76 -4.48 -2.10", "N -0.86 -1.49 -4.43", "N -0.86 1.48 -4.43", "N 1.72 0.00 -4.43", "O 2.59 -4.48 -2.10", "O 5.17 -2.99 -2.21", "Ti 5.95 -4.49 -3.24", "Ti 6.08 -1.57 -3.24", "Ti 3.49 -2.91 -3.24", "Ti 0.00 0.00 -5.64", "Ti 3.37 0.00 -3.24"]}, "run_times": ["the ground state of a slab in VASP, in PBEsol and then RPBE and then r²SCAN (139 atoms): 6,087 s on 16 vCPUs (AMD EPYC).", "a core hole of a slab in VASP, in PBEsol and then RPBE and then r²SCAN, 4 runs (139 atoms): 3,004 to 10,152 s each on 16 vCPUs (AMD EPYC, Intel Xeon)."]}